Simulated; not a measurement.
{"formula": "NiCoFeF6", "space_group": "P4_2nm", "property": "phonon spectrum", "method": {"name": "harmonic phonons by finite displacements in r²SCAN+U", "program": "The DFT code for the forces and phonopy 4.13 for the interpolation, with our own scripts for the force constants and sums", "known_error": "In our tests of r²SCAN on magnetic insulators, mostly with a U, the highest optical frequency at Γ, without any longitudinal shift, was typically 1% from the measured one and at worst 35% (17 crystals), and the entropy, which lacks the spins' part, up to 22% too low (4)."}, "notes": ["The force constants are from frozen waves at 6 distinct wavevectors, on a superlattice that is at least 9 Å across.", "The LO–TO splitting is from Born charges and ε∞ found by perturbation theory with PBEsol+U, on the crystal as relaxed in PBEsol+U, with a U of 3.32 eV on Co, 3.5 eV on Fe and 6.2 eV on Ni, so the longitudinal modes and the highest frequency are less sure than the rest.", "The optical frequencies at Γ are without the shift of the longitudinal modes.", "On a superlattice under 10 Å across the displacements may be off by 5% or more, since it has few of the long waves on which they rest.", "The sums over the modes are given whether or not the crystal survives to each temperature, and leave out anharmonicity, thermal expansion and the spins' part.", "An instability between the calculated wavevectors could be missed, as could a weak one to a uniform strain.", "The Debye temperature is that of a Debye spectrum with the same mean frequency, and can lie far from the usual one, which rests on the sound waves.", "The dispersion's lines are in the reciprocal axes of the conventional cell, and run from Γ up to the wave that doubles the primitive cell. A point with * is interpolated, which is least sure for the lowest branches, and can make a real mode imaginary. At ζ = 0 the longitudinal modes have their shift for that direction. On a superlattice under 10 Å across, a low mode with * can be off by half or more, as one was in our test of HfVGe.", "The remaining notes are on the crystal's structure and ground state.", "In our tests on five chlorides and bromides, the gap in r²SCAN with a U was up to 1.5 eV too narrow. We have tested no fluoride, whose gap may be several eV too narrow.", "r²SCAN+U can choose the wrong magnetic order, or give one to a crystal that really has none."], "values": {"has_imaginary_modes": false, "highest_frequency_cm-1": 534, "optical_frequencies_at_gamma_cm-1": [60, 103, 103, 106, 106, 123, 152, 152, 158, 158, 175, 175, 193, 193, 199, 209, 217, 217, 219, 222, 233, 233, 235, 258, 261, 276, 276, 280, 280, 324, 324, 329, 329, 345, 368, 370, 377, 384, 391, 391, 396, 396, 411, 411, 423, 423, 471, 481, 488, 498, 519], "highest_longitudinal_frequency_at_gamma_cm-1": 534, "frequencies_at_zone_boundary_cm-1": {"Z": [49, 49, 53, 53, 88, 88, 114, 114, 142, 142, 163, 163, 172, 172, 180, 180, 189, 189, 191, 191, 194, 194, 230, 230, 262, 262, 264, 264, 278, 278, 289, 289, 306, 306, 338, 338, 371, 371, 377, 377, 388, 388, 394, 394, 416, 416, 420, 420, 473, 473, 493, 493, 513, 513], "M": [75, 75, 96, 96, 112, 112, 114, 114, 139, 139, 146, 146, 153, 153, 160, 160, 167, 167, 183, 183, 231, 231, 234, 234, 247, 247, 267, 267, 278, 278, 322, 322, 332, 332, 339, 339, 344, 344, 356, 356, 366, 366, 395, 395, 410, 410, 422, 422, 482, 482, 485, 485, 490, 490], "A": [84, 84, 90, 90, 99, 99, 135, 146, 153, 154, 156, 157, 157, 161, 162, 163, 164, 164, 166, 170, 194, 194, 203, 203, 273, 273, 291, 291, 302, 302, 306, 306, 312, 312, 338, 338, 349, 349, 356, 357, 366, 367, 394, 394, 414, 414, 418, 418, 481, 481, 483, 486, 491, 493], "X": [98, 98, 112, 112, 124, 124, 129, 129, 133, 133, 143, 143, 170, 170, 175, 175, 182, 182, 195, 195, 206, 206, 214, 214, 259, 259, 265, 265, 274, 274, 284, 284, 323, 323, 327, 327, 344, 344, 351, 351, 360, 360, 402, 402, 428, 428, 431, 431, 477, 477, 486, 486, 530, 530], "R": [106, 106, 106, 106, 126, 126, 128, 128, 132, 132, 162, 162, 167, 167, 179, 179, 186, 186, 187, 187, 194, 194, 208, 208, 245, 245, 255, 255, 294, 294, 308, 308, 313, 313, 317, 317, 348, 348, 355, 355, 358, 358, 413, 413, 416, 416, 430, 430, 465, 465, 510, 510, 518, 518]}, "dispersion_cm-1": {"(ζ, 0, 0)": {"ζ = 0": [0, 0, 0, 60, 103, 103, 106, 107, 123, 152, 152, 158, 159, 175, 178, 193, 199, 209, 215, 217, 219, 222, 225, 233, 235, 236, 258, 261, 276, 276, 280, 282, 324, 324, 329, 329, 345, 368, 370, 377, 384, 391, 391, 396, 397, 411, 411, 423, 471, 481, 488, 498, 519, 534], "ζ = 1/4*": [51, 75, 85, 96, 105, 108, 117, 122, 124, 137, 148, 153, 167, 169, 179, 183, 193, 195, 202, 209, 214, 216, 224, 229, 237, 247, 266, 270, 276, 278, 280, 281, 320, 328, 328, 335, 345, 348, 351, 356, 358, 374, 390, 411, 415, 416, 443, 446, 465, 466, 486, 496, 523, 534], "ζ = 1/2": [98, 98, 112, 112, 124, 124, 129, 129, 133, 133, 143, 143, 170, 170, 175, 175, 182, 182, 195, 195, 206, 206, 214, 214, 259, 259, 265, 265, 274, 274, 284, 284, 323, 323, 327, 327, 344, 344, 351, 351, 360, 360, 402, 402, 428, 428, 431, 431, 477, 477, 486, 486, 530, 530]}, "(ζ, ζ, 0)": {"ζ = 0": [0, 0, 0, 60, 103, 103, 106, 107, 123, 152, 152, 158, 159, 175, 178, 193, 199, 209, 215, 217, 219, 222, 225, 233, 235, 236, 258, 261, 276, 276, 280, 282, 324, 324, 329, 329, 345, 368, 370, 377, 384, 391, 391, 396, 397, 411, 411, 423, 471, 481, 488, 498, 519, 534], "ζ = 1/4*": [46, 71, 98, 106, 111, 119, 124, 129, 130, 144, 147, 154, 159, 165, 169, 176, 184, 187, 190, 192, 209, 209, 234, 237, 241, 257, 261, 266, 272, 277, 284, 306, 323, 326, 328, 334, 339, 346, 354, 364, 369, 372, 396, 396, 411, 423, 437, 440, 462, 468, 491, 497, 508, 526], "ζ = 1/2": [75, 75, 96, 96, 112, 112, 114, 114, 139, 139, 146, 146, 153, 153, 160, 160, 167, 167, 183, 183, 231, 231, 234, 234, 247, 247, 267, 267, 278, 278, 322, 322, 332, 332, 339, 339, 344, 344, 356, 356, 366, 366, 395, 395, 410, 410, 422, 422, 482, 482, 485, 485, 490, 490]}, "(0, 0, ζ)": {"ζ = 0": [0, 0, 0, 60, 103, 103, 106, 106, 123, 152, 152, 158, 158, 175, 175, 193, 193, 199, 209, 217, 217, 219, 222, 233, 233, 235, 258, 261, 276, 276, 280, 280, 324, 324, 329, 329, 366, 369, 377, 384, 391, 391, 396, 396, 411, 411, 423, 423, 471, 481, 484, 493, 503, 519], "ζ = 1/4*": [25, 25, 58, 68, 78, 78, 109, 130, 130, 158, 158, 163, 164, 167, 176, 176, 191, 191, 193, 203, 203, 225, 225, 234, 247, 247, 253, 273, 273, 282, 283, 283, 314, 314, 335, 335, 365, 373, 376, 385, 385, 391, 395, 395, 413, 413, 422, 422, 470, 479, 487, 494, 507, 518], "ζ = 1/2": [49, 49, 53, 53, 88, 88, 114, 114, 142, 142, 163, 163, 172, 172, 180, 180, 189, 189, 191, 191, 194, 194, 230, 230, 262, 262, 264, 264, 278, 278, 289, 289, 306, 306, 338, 338, 371, 371, 377, 377, 388, 388, 394, 394, 416, 416, 420, 420, 473, 473, 493, 493, 513, 513]}}, "density_of_states": {"bin_width_cm-1": 40, "percent_of_modes": [0, 2, 9, 12, 15, 7, 7, 9, 12, 5, 10, 4, 7, 1]}, "mean_frequency_cm-1": 274, "mean_frequency_by_element_cm-1": {"Ni": 234, "Co": 221, "Fe": 221, "F": 298}, "debye_temperature_of_the_mean_frequency_K": 525, "widest_gap_cm-1": 0, "zero_point_energy_meV_per_atom": 50.9, "vibrational_free_energy_meV_per_atom": {"50 K": 51, "100 K": 49, "200 K": 38, "298 K": 18, "600 K": -82, "1000 K": -272}, "vibrational_entropy_J_per_K_mol_atoms": {"50 K": 1.3, "100 K": 5.6, "200 K": 15.3, "298 K": 23.2, "600 K": 39.1, "1000 K": 51.5}, "isochoric_heat_capacity_J_per_K_mol_atoms": {"50 K": 3.3, "100 K": 9.8, "200 K": 17.9, "298 K": 21.2, "600 K": 23.9, "1000 K": 24.6}, "isochoric_specific_heat_at_298_K_J_per_g_K": 0.664, "mean_on_site_force_constant_N_per_m": {"Ni": 230, "Co": 210, "Fe": 196, "F": 118}, "rms_displacement_along_one_axis_at_298_K_Å": {"Ni": 0.077, "Co": 0.079, "Fe": 0.08, "F": 0.105}, "rms_displacement_along_one_axis_at_0_K_Å": {"Ni": 0.04, "Co": 0.041, "Fe": 0.042, "F": 0.062}, "rms_displacement_by_axis_at_298_K_Å": {"Ni": {"c": 0.072, "perpendicular to c": 0.079}, "Co": {"c": 0.072, "perpendicular to c": 0.082}, "Fe": {"c": 0.074, "perpendicular to c": 0.083}, "F": {"c": 0.089, "perpendicular to c": 0.112}}}, "structure": {"cell": {"a": 4.689, "c": 9.555}, "sites": [["Ni", "2a", 0, 0, 0], ["Co", "2a", 0, 0, 0.334], ["Fe", "2a", 0, 0, 0.6667], ["F", "4c", 0.1951, 0.1951, 0.1642], ["F", "4c", 0.1971, 0.1971, 0.839], ["F", "4c", 0.2001, 0.2001, 0.4974]], "relaxed_in": "r²SCAN+U (U = 2.4 eV on Ni, 2.3 eV on Co and 2.5 eV on Fe)", "starting_structure": "a calculated one from the Alexandria database"}, "ground_state": {"method": "r²SCAN+U", "program": "dft", "energy_above_hull_meV_per_atom": 3, "magnetic_order": "antiferromagnetic"}, "notes_on_the_results": {"notes": ["The zone's boundary is listed only where a wave doubles the cell. The softest mode there has 39% of its kinetic energy on F, 21% on Fe, 20% on Ni and 20% on Co, and moves the atoms mostly perpendicular to c.", "The spectrum has no gap wider than 6 cm⁻¹.", "The forces are those of its calculated antiferromagnetic order at 0 K."]}, "run_times": {"this_property": ["r²SCAN+U single point (18 atoms, 64 k-points, spin-polarised): 58 s on 4 vCPUs (AMD EPYC).", "r²SCAN+U single point, 73 runs (spin-polarised): from 33 s (18 atoms, 64 k-points) to 2.2 min (36 atoms, 32 k-points) on 16 vCPUs (AMD EPYC), summing to 99 min.", "PBEsol+U single point, 5 runs (18 atoms, spin-polarised): from 16 s (32 k-points, light settings) to 49 s (192 k-points) on 4 vCPUs (AMD EPYC), summing to 2.3 min.", "PBEsol+U search for the lowest filling of the orbitals, 2 runs (18 atoms, 18 k-points, spin-polarised, light settings): 15 to 78 s each on 4 vCPUs (AMD EPYC).", "PBEsol+U relaxation (18 atoms, 75 k-points, spin-polarised, 5 steps): 14 s on 16 vCPUs (AMD EPYC).", "PBEsol+U single point with band energies, 2 runs (18 atoms, 192 k-points, spin-polarised): 27 s (bands at 86 k-points) and 37 s (bands at 61 k-points) on 16 vCPUs (AMD EPYC).", "PBEsol+U DFPT permittivity and Born charges with their ground state (18 atoms, 64 k-points, 64-point k-mesh for the field's response in a reduced basis, spin-polarised): 2.7 min on 16 vCPUs (AMD EPYC).", "phonopy, phonon spectrum and thermal properties from given force constants (18 atoms): 3 s on 4 vCPUs (AMD EPYC).", "phonopy, phonon density of states from given force constants (18 atoms): 2 s on 4 vCPUs (AMD EPYC).", "phonopy, phonon dispersion from given force constants (18 atoms): 1 s on 4 vCPUs (AMD EPYC).", "Together these used 28 vCPU-hours."]}}